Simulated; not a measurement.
{"formula": "Sn2Se3S", "space_group": "Pmn2_1", "property": "orbital make-up of the electronic states", "method": {"name": "r²SCAN+rVV10, with Löwdin's projections of the states", "program": "our DFT code", "known_error": "In our tests on 61 crystals, our DFT code and VASP agreed within 0.05 eV on a centre and 1 point on a share nine times in ten, but another choice of orbitals often changes a share by 10 to 60% of itself, and typically moves a centre by 0.1 eV, or by 0.3 for an early metal's d and 0.7 for a metal's p."}, "notes": ["Our DFT code projects the states on free atoms' orbitals, made orthogonal by Löwdin's method, and our own script averages over energy, so counts and shares are approximate.", "A shell's centre is the mean energy of the middle 80% of its filled states, over all its element's atoms, and its marks are the means around their 10% and 90% points. Its count includes its share of the bonds, so a formally empty shell has one too.", "Energies are from the valence-band top, and states are counted down to −17 eV. A shell may have gaps between its marks, so its centre is a mean and needn't be a level. Weight in a distant band can pull a mark far out, and the centre too.", "The shares of the highest filled and the lowest empty state are means over any states that are degenerate with them. Those within 0.3 eV can differ, since a flatter band nearby can outweigh that state.", "The rest of the states lies in shells that aren't named, such as most elements' outer s, or in no orbital, as between the atoms.", "These states are calculated without spin–orbit coupling, which would split Se 4p and Sn 5p."], "caution": "The crystal's structure or ground state is in some doubt; see the notes after the results.", "structure": {"cell": {"a": 3.785, "b": 6.55, "c": 12.393}, "sites": [["Sn", "2a", 0, 0.0819, 0], ["Sn", "2a", 0, 0.4143, 0.4991], ["Se", "2a", 0, 0.0816, 0.3717], ["Se", "2a", 0, 0.4158, 0.8719], ["Se", "2a", 0, 0.7491, 0.6283], ["S", "2a", 0, 0.7506, 0.1151]], "relaxed_in": "r²SCAN+rVV10", "starting_structure": "a calculated one from the Open Quantum Materials Database"}, "values": {"filled_shells": {"Sn 5s": {"electrons_per_atom": 1.2, "centre_eV": -7.46, "lower_mark_eV": -13.4, "upper_mark_eV": -5.3}, "Sn 5p": {"electrons_per_atom": 2.1, "centre_eV": null, "lower_mark_eV": null, "upper_mark_eV": -1.7}, "Se 4p": {"electrons_per_atom": 4.4, "centre_eV": -1.93, "lower_mark_eV": -5.3, "upper_mark_eV": -0.3}, "S 3p": {"electrons_per_atom": 4.6, "centre_eV": -2.23, "lower_mark_eV": -5.4, "upper_mark_eV": -0.5}}, "shares_within_0.3_eV_of_the_valence_band_top_percent": {"Se 4p": 84, "S 3p": 12, "Sn 5p": 1, "the rest": 2}, "shares_within_0.3_eV_of_the_conduction_band_bottom_percent": {"Se 4p": 43, "Sn 5s": 36, "S 3p": 12, "Sn 5p": 2, "the rest": 7}, "shares_of_the_highest_filled_state_percent": {"Se 4p": 92, "S 3p": 6, "the rest": 2}, "shares_of_the_lowest_empty_state_percent": {"Se 4p": 43, "Sn 5s": 37, "S 3p": 11, "Sn 5p": 2, "the rest": 7}}, "ground_state": {"method": "r²SCAN+rVV10", "program": "our DFT code", "energy_above_hull_meV_per_atom": 7, "magnetic_order": "none"}, "notes_on_the_results": {"notes": ["Part of Sn 5p lies far down, among the s bands, which pull its lower mark down to −12.8 eV, and can pull its centre too, which comes out at −5.22 eV, so neither is given as a value.", "The remaining notes are on the crystal's structure and ground state.", "At its size, the gap in r²SCAN+rVV10 is typically 20 to 40% too narrow, by our tests, and can be under half the real one."]}, "run_times": {"this_property": ["Our DFT code, r²SCAN+rVV10 single point with density of states (12 atoms, 120 k-points, 675-point k-mesh for the density of states): 53 s on 16 vCPUs (AMD EPYC)."]}}